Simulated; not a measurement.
{"series": "on α-cristobalite SiO₂(101) with 4.9 single silanols per nm²: first Ge(OMe)₄ binds at O–H and loses OMe as MeOH; and in this step HY replaces the grafted group's OMe with Y, releasing MeOH", "what_changes": "the molecule HY", "about": "These values are gathered from the members' own records, and the series may have further members that aren't given here. A pair of members is compared in the methods that have both. The methods disagree on it if two put it in opposite orders, each by more than any stated margin, and it's otherwise too close to tell if one is within that margin. Signs are counted likewise. A percentage is null where the mean size is within the margin. Agreement between methods doesn't show that they're right.", "quantities": [{"quantity": "the barrier from the lowest earlier minimum on the surface to the saddle, in eV", "methods_and_checks": ["Plane-wave PAW DFT on slabs in VASP 6.6.1, with no zero-point terms. A learned potential proposed the structures, r²SCAN+rVV10 converged them, and any other method is a single point on those. This sort of step missed our check against measurements. Against 4 measured apparent activation energies, of silanes with silica's OH and of water with Al–CH₃, with zero-point terms added, r²SCAN+rVV10 was off by 0.27 eV on average (31% of their mean size), and too low in 2. On the same structures the error was 0.26 eV (30%) in HSE06-D3(BJ), 0.28 eV (33%) in rev-vdW-DF2, 0.48 eV (56%) in RPBE. Of 5 differences over 0.3 eV between those cases, r²SCAN+rVV10 had the right sign in 3, and was off by 0.45 eV (55%) on average. One reference was measured in supercritical CO₂, and one is our slope through two measured rates. No barrier of a metal precursor, or on a nitride, was checked. As a rough test of energies, one molecule's ligand exchanges in r²SCAN+rVV10 released this share of a whole cycle's measured heat, which includes the film's condensation: 72% for Al₂O₃. These checks, and any counts of repeated searches, are from calculations in our DFT code, another code. On our DFT code's structures for 81 cases, VASP's barriers and energies differed from that code's by a mean 0.016 eV in r²SCAN+rVV10 (1.4% of their mean size), by 0.009 eV or less in HSE06-D3(BJ) and RPBE (under 1%), and by 0.031 eV in rev-vdW-DF2 (3%). In the 38 quickest of 64 cases that were repeated whole, r²SCAN+rVV10's values differed by a median 0.013 eV (1%). But three of those searches ended with another path or site, and had values up to fourfold, or 1.5 eV, apart. RPBE has no dispersion term, so can put a state that dispersion binds, as it does a large adsorbed molecule, far too high. The methods' agreement is therefore also counted without it. A value “on a cluster” is a hybrid's on the slab, corrected to the named method on a cluster that is cut from it, and so isn't independent of that hybrid's."], "members": [{"member": "H₂O", "note": "Its own record lists a doubt.", "r²SCAN+rVV10": 0.75, "CCSD(T) on a cluster": 1.08, "HSE06-D3(BJ)": 0.91, "rev-vdW-DF2": 0.79, "RPBE": 1.03, "ωB97M-V on a cluster": 0.96}, {"member": "NH₃", "note": "Its own record lists a doubt.", "r²SCAN+rVV10": 0.64, "CCSD(T) on a cluster": 0.99, "HSE06-D3(BJ)": 0.8, "rev-vdW-DF2": 0.68, "RPBE": 1.01, "ωB97M-V on a cluster": 0.88}], "agreement": {"margin": 0.03, "all methods but CCSD(T) on a cluster and RPBE and ωB97M-V on a cluster": {"on_each_member's_sign": {"agree": 2, "disagree": 0}, "on_each_pair's_order": {"agree": 1, "disagree": 0}}, "all methods": {"on_each_member's_sign": {"agree": 2, "disagree": 0}, "on_each_pair's_order": {"agree": 0, "disagree": 0, "too_close_to_tell": 1}}, "HSE06-D3(BJ) against r²SCAN+rVV10": {"on_each_member's_sign": {"agree": 2, "disagree": 0}, "on_each_pair's_order": {"agree": 1, "disagree": 0}, "mean_difference": 0.16, "mean_absolute_difference_as_percent_of_the_mean_size": 23.0, "mean_absolute_difference_in_changes_between_members_as_percent_of_their_mean_size": 0.0}, "rev-vdW-DF2 against r²SCAN+rVV10": {"on_each_member's_sign": {"agree": 2, "disagree": 0}, "on_each_pair's_order": {"agree": 1, "disagree": 0}, "mean_difference": 0.04, "mean_absolute_difference_as_percent_of_the_mean_size": 5.8, "mean_absolute_difference_in_changes_between_members_as_percent_of_their_mean_size": 0.0}, "CCSD(T) on a cluster against r²SCAN+rVV10": {"on_each_member's_sign": {"agree": 2, "disagree": 0}, "on_each_pair's_order": {"agree": 1, "disagree": 0}, "mean_difference": 0.34, "mean_absolute_difference_as_percent_of_the_mean_size": 48.9, "mean_absolute_difference_in_changes_between_members_as_percent_of_their_mean_size": 18.2}, "RPBE against r²SCAN+rVV10": {"on_each_member's_sign": {"agree": 2, "disagree": 0}, "on_each_pair's_order": {"agree": 0, "disagree": 0, "too_close_to_tell": 1}, "mean_difference": 0.325, "mean_absolute_difference_as_percent_of_the_mean_size": 46.8, "mean_absolute_difference_in_changes_between_members_as_percent_of_their_mean_size": 81.8}, "ωB97M-V on a cluster against r²SCAN+rVV10": {"on_each_member's_sign": {"agree": 2, "disagree": 0}, "on_each_pair's_order": {"agree": 1, "disagree": 0}, "mean_difference": 0.225, "mean_absolute_difference_as_percent_of_the_mean_size": 32.4, "mean_absolute_difference_in_changes_between_members_as_percent_of_their_mean_size": 27.3}}}, {"quantity": "the largest rise on the whole way from the reactants to the products, any desorption included, in eV", "methods_and_checks": ["Plane-wave PAW DFT on slabs in VASP 6.6.1, with no zero-point terms. A learned potential proposed the structures, r²SCAN+rVV10 converged them, and any other method is a single point on those. This sort of step missed our check against measurements. Against 4 measured apparent activation energies, of silanes with silica's OH and of water with Al–CH₃, with zero-point terms added, r²SCAN+rVV10 was off by 0.27 eV on average (31% of their mean size), and too low in 2. On the same structures the error was 0.26 eV (30%) in HSE06-D3(BJ), 0.28 eV (33%) in rev-vdW-DF2, 0.48 eV (56%) in RPBE. Of 5 differences over 0.3 eV between those cases, r²SCAN+rVV10 had the right sign in 3, and was off by 0.45 eV (55%) on average. One reference was measured in supercritical CO₂, and one is our slope through two measured rates. No barrier of a metal precursor, or on a nitride, was checked. As a rough test of energies, one molecule's ligand exchanges in r²SCAN+rVV10 released this share of a whole cycle's measured heat, which includes the film's condensation: 72% for Al₂O₃. These checks, and any counts of repeated searches, are from calculations in our DFT code, another code. On our DFT code's structures for 81 cases, VASP's barriers and energies differed from that code's by a mean 0.016 eV in r²SCAN+rVV10 (1.4% of their mean size), by 0.009 eV or less in HSE06-D3(BJ) and RPBE (under 1%), and by 0.031 eV in rev-vdW-DF2 (3%). In the 38 quickest of 64 cases that were repeated whole, r²SCAN+rVV10's values differed by a median 0.013 eV (1%). But three of those searches ended with another path or site, and had values up to fourfold, or 1.5 eV, apart. RPBE has no dispersion term, so can put a state that dispersion binds, as it does a large adsorbed molecule, far too high. The methods' agreement is therefore also counted without it. A value “on a cluster” is a hybrid's on the slab, corrected to the named method on a cluster that is cut from it, and so isn't independent of that hybrid's."], "members": [{"member": "H₂O", "note": "Its own record lists a doubt.", "r²SCAN+rVV10": 0.91, "CCSD(T) on a cluster": 1.08, "HSE06-D3(BJ)": 0.91, "rev-vdW-DF2": 0.88, "RPBE": 1.03, "ωB97M-V on a cluster": 0.96}, {"member": "NH₃", "note": "Its own record lists a doubt.", "r²SCAN+rVV10": 1.13, "CCSD(T) on a cluster": 1.15, "HSE06-D3(BJ)": 1.05, "rev-vdW-DF2": 1.09, "RPBE": 1.01, "ωB97M-V on a cluster": 1.11}], "agreement": {"margin": 0.03, "all methods but CCSD(T) on a cluster and RPBE and ωB97M-V on a cluster": {"on_each_member's_sign": {"agree": 2, "disagree": 0}, "on_each_pair's_order": {"agree": 1, "disagree": 0}}, "all methods": {"on_each_member's_sign": {"agree": 2, "disagree": 0}, "on_each_pair's_order": {"agree": 0, "disagree": 0, "too_close_to_tell": 1}}, "HSE06-D3(BJ) against r²SCAN+rVV10": {"on_each_member's_sign": {"agree": 2, "disagree": 0}, "on_each_pair's_order": {"agree": 1, "disagree": 0}, "mean_difference": -0.04, "mean_absolute_difference_as_percent_of_the_mean_size": 3.9, "mean_absolute_difference_in_changes_between_members_as_percent_of_their_mean_size": 36.4}, "rev-vdW-DF2 against r²SCAN+rVV10": {"on_each_member's_sign": {"agree": 2, "disagree": 0}, "on_each_pair's_order": {"agree": 1, "disagree": 0}, "mean_difference": -0.035, "mean_absolute_difference_as_percent_of_the_mean_size": 3.4, "mean_absolute_difference_in_changes_between_members_as_percent_of_their_mean_size": 4.5}, "CCSD(T) on a cluster against r²SCAN+rVV10": {"on_each_member's_sign": {"agree": 2, "disagree": 0}, "on_each_pair's_order": {"agree": 1, "disagree": 0}, "mean_difference": 0.095, "mean_absolute_difference_as_percent_of_the_mean_size": 9.3, "mean_absolute_difference_in_changes_between_members_as_percent_of_their_mean_size": 68.2}, "RPBE against r²SCAN+rVV10": {"on_each_member's_sign": {"agree": 2, "disagree": 0}, "on_each_pair's_order": {"agree": 0, "disagree": 0, "too_close_to_tell": 1}, "mean_difference": 0.0, "mean_absolute_difference_as_percent_of_the_mean_size": 11.8, "mean_absolute_difference_in_changes_between_members_as_percent_of_their_mean_size": 109.1}, "ωB97M-V on a cluster against r²SCAN+rVV10": {"on_each_member's_sign": {"agree": 2, "disagree": 0}, "on_each_pair's_order": {"agree": 1, "disagree": 0}, "mean_difference": 0.015, "mean_absolute_difference_as_percent_of_the_mean_size": 3.4, "mean_absolute_difference_in_changes_between_members_as_percent_of_their_mean_size": 31.8}}}, {"quantity": "the saddle's energy from the gas, in eV", "methods_and_checks": ["Plane-wave PAW DFT on slabs in VASP 6.6.1, with no zero-point terms. A learned potential proposed the structures, r²SCAN+rVV10 converged them, and any other method is a single point on those. This sort of step missed our check against measurements. Against 4 measured apparent activation energies, of silanes with silica's OH and of water with Al–CH₃, with zero-point terms added, r²SCAN+rVV10 was off by 0.27 eV on average (31% of their mean size), and too low in 2. On the same structures the error was 0.26 eV (30%) in HSE06-D3(BJ), 0.28 eV (33%) in rev-vdW-DF2, 0.48 eV (56%) in RPBE. Of 5 differences over 0.3 eV between those cases, r²SCAN+rVV10 had the right sign in 3, and was off by 0.45 eV (55%) on average. One reference was measured in supercritical CO₂, and one is our slope through two measured rates. No barrier of a metal precursor, or on a nitride, was checked. As a rough test of energies, one molecule's ligand exchanges in r²SCAN+rVV10 released this share of a whole cycle's measured heat, which includes the film's condensation: 72% for Al₂O₃. These checks, and any counts of repeated searches, are from calculations in our DFT code, another code. On our DFT code's structures for 81 cases, VASP's barriers and energies differed from that code's by a mean 0.016 eV in r²SCAN+rVV10 (1.4% of their mean size), by 0.009 eV or less in HSE06-D3(BJ) and RPBE (under 1%), and by 0.031 eV in rev-vdW-DF2 (3%). In the 38 quickest of 64 cases that were repeated whole, r²SCAN+rVV10's values differed by a median 0.013 eV (1%). But three of those searches ended with another path or site, and had values up to fourfold, or 1.5 eV, apart. RPBE has no dispersion term, so can put a state that dispersion binds, as it does a large adsorbed molecule, far too high. The methods' agreement is therefore also counted without it. A value “on a cluster” is a hybrid's on the slab, corrected to the named method on a cluster that is cut from it, and so isn't independent of that hybrid's."], "members": [{"member": "H₂O", "note": "Its own record lists a doubt.", "r²SCAN+rVV10": -0.02, "CCSD(T) on a cluster": 0.33, "HSE06-D3(BJ)": 0.15, "rev-vdW-DF2": 0.07, "RPBE": 0.64, "ωB97M-V on a cluster": 0.21}, {"member": "NH₃", "note": "Its own record lists a doubt.", "r²SCAN+rVV10": -0.1, "CCSD(T) on a cluster": 0.25, "HSE06-D3(BJ)": 0.06, "rev-vdW-DF2": -0.04, "RPBE": 0.61, "ωB97M-V on a cluster": 0.14}], "agreement": {"margin": 0.03, "all methods but CCSD(T) on a cluster and RPBE and ωB97M-V on a cluster": {"on_each_member's_sign": {"agree": 0, "disagree": 1, "too_close_to_tell": 1}, "on_each_pair's_order": {"agree": 1, "disagree": 0}}, "all methods": {"on_each_member's_sign": {"agree": 0, "disagree": 1, "too_close_to_tell": 1}, "on_each_pair's_order": {"agree": 0, "disagree": 0, "too_close_to_tell": 1}}, "HSE06-D3(BJ) against r²SCAN+rVV10": {"on_each_member's_sign": {"agree": 0, "disagree": 1, "too_close_to_tell": 1}, "on_each_pair's_order": {"agree": 1, "disagree": 0}, "mean_difference": 0.165, "mean_absolute_difference_as_percent_of_the_mean_size": 275.0, "mean_absolute_difference_in_changes_between_members_as_percent_of_their_mean_size": 12.5}, "rev-vdW-DF2 against r²SCAN+rVV10": {"on_each_member's_sign": {"agree": 1, "disagree": 0, "too_close_to_tell": 1}, "on_each_pair's_order": {"agree": 1, "disagree": 0}, "mean_difference": 0.075, "mean_absolute_difference_as_percent_of_the_mean_size": 125.0, "mean_absolute_difference_in_changes_between_members_as_percent_of_their_mean_size": 37.5}, "CCSD(T) on a cluster against r²SCAN+rVV10": {"on_each_member's_sign": {"agree": 0, "disagree": 1, "too_close_to_tell": 1}, "on_each_pair's_order": {"agree": 1, "disagree": 0}, "mean_difference": 0.35, "mean_absolute_difference_as_percent_of_the_mean_size": 583.3, "mean_absolute_difference_in_changes_between_members_as_percent_of_their_mean_size": 0.0}, "RPBE against r²SCAN+rVV10": {"on_each_member's_sign": {"agree": 0, "disagree": 1, "too_close_to_tell": 1}, "on_each_pair's_order": {"agree": 0, "disagree": 0, "too_close_to_tell": 1}, "mean_difference": 0.685, "mean_absolute_difference_as_percent_of_the_mean_size": 1141.7, "mean_absolute_difference_in_changes_between_members_as_percent_of_their_mean_size": 62.5}, "ωB97M-V on a cluster against r²SCAN+rVV10": {"on_each_member's_sign": {"agree": 0, "disagree": 1, "too_close_to_tell": 1}, "on_each_pair's_order": {"agree": 1, "disagree": 0}, "mean_difference": 0.235, "mean_absolute_difference_as_percent_of_the_mean_size": 391.7, "mean_absolute_difference_in_changes_between_members_as_percent_of_their_mean_size": 12.5}}}, {"quantity": "the adsorption energy, in eV", "methods_and_checks": ["Plane-wave PAW DFT on slabs in VASP 6.6.1, with no zero-point terms. A learned potential proposed the structures, r²SCAN+rVV10 converged them, and any other method is a single point on those. This sort of step missed our check against measurements. Against 4 measured apparent activation energies, of silanes with silica's OH and of water with Al–CH₃, with zero-point terms added, r²SCAN+rVV10 was off by 0.27 eV on average (31% of their mean size), and too low in 2. On the same structures the error was 0.26 eV (30%) in HSE06-D3(BJ), 0.28 eV (33%) in rev-vdW-DF2, 0.48 eV (56%) in RPBE. Of 5 differences over 0.3 eV between those cases, r²SCAN+rVV10 had the right sign in 3, and was off by 0.45 eV (55%) on average. One reference was measured in supercritical CO₂, and one is our slope through two measured rates. No barrier of a metal precursor, or on a nitride, was checked. As a rough test of energies, one molecule's ligand exchanges in r²SCAN+rVV10 released this share of a whole cycle's measured heat, which includes the film's condensation: 72% for Al₂O₃. These checks, and any counts of repeated searches, are from calculations in our DFT code, another code. On our DFT code's structures for 81 cases, VASP's barriers and energies differed from that code's by a mean 0.016 eV in r²SCAN+rVV10 (1.4% of their mean size), by 0.009 eV or less in HSE06-D3(BJ) and RPBE (under 1%), and by 0.031 eV in rev-vdW-DF2 (3%). In the 38 quickest of 64 cases that were repeated whole, r²SCAN+rVV10's values differed by a median 0.013 eV (1%). But three of those searches ended with another path or site, and had values up to fourfold, or 1.5 eV, apart. RPBE has no dispersion term, so can put a state that dispersion binds, as it does a large adsorbed molecule, far too high. The methods' agreement is therefore also counted without it. A value “on a cluster” is a hybrid's on the slab, corrected to the named method on a cluster that is cut from it, and so isn't independent of that hybrid's."], "members": [{"member": "H₂O", "note": "Its own record lists a doubt.", "r²SCAN+rVV10": -0.78, "CCSD(T) on a cluster": -0.75, "HSE06-D3(BJ)": -0.76, "rev-vdW-DF2": -0.72, "RPBE": -0.39, "ωB97M-V on a cluster": -0.75}, {"member": "NH₃", "note": "Its own record lists a doubt.", "r²SCAN+rVV10": -0.74, "CCSD(T) on a cluster": -0.74, "HSE06-D3(BJ)": -0.75, "rev-vdW-DF2": -0.72, "RPBE": -0.4, "ωB97M-V on a cluster": -0.74}], "agreement": {"margin": 0.03, "all methods but CCSD(T) on a cluster and RPBE and ωB97M-V on a cluster": {"on_each_member's_sign": {"agree": 2, "disagree": 0}, "on_each_pair's_order": {"agree": 0, "disagree": 0, "too_close_to_tell": 1}}, "all methods": {"on_each_member's_sign": {"agree": 2, "disagree": 0}, "on_each_pair's_order": {"agree": 0, "disagree": 0, "too_close_to_tell": 1}}, "HSE06-D3(BJ) against r²SCAN+rVV10": {"on_each_member's_sign": {"agree": 2, "disagree": 0}, "on_each_pair's_order": {"agree": 0, "disagree": 0, "too_close_to_tell": 1}, "mean_difference": 0.005, "mean_absolute_difference_as_percent_of_the_mean_size": 2.0, "mean_absolute_difference_in_changes_between_members_as_percent_of_their_mean_size": 75.0}, "rev-vdW-DF2 against r²SCAN+rVV10": {"on_each_member's_sign": {"agree": 2, "disagree": 0}, "on_each_pair's_order": {"agree": 0, "disagree": 0, "too_close_to_tell": 1}, "mean_difference": 0.04, "mean_absolute_difference_as_percent_of_the_mean_size": 5.3, "mean_absolute_difference_in_changes_between_members_as_percent_of_their_mean_size": 100.0}, "CCSD(T) on a cluster against r²SCAN+rVV10": {"on_each_member's_sign": {"agree": 2, "disagree": 0}, "on_each_pair's_order": {"agree": 0, "disagree": 0, "too_close_to_tell": 1}, "mean_difference": 0.015, "mean_absolute_difference_as_percent_of_the_mean_size": 2.0, "mean_absolute_difference_in_changes_between_members_as_percent_of_their_mean_size": 75.0}, "RPBE against r²SCAN+rVV10": {"on_each_member's_sign": {"agree": 2, "disagree": 0}, "on_each_pair's_order": {"agree": 0, "disagree": 0, "too_close_to_tell": 1}, "mean_difference": 0.365, "mean_absolute_difference_as_percent_of_the_mean_size": 48.0, "mean_absolute_difference_in_changes_between_members_as_percent_of_their_mean_size": 125.0}, "ωB97M-V on a cluster against r²SCAN+rVV10": {"on_each_member's_sign": {"agree": 2, "disagree": 0}, "on_each_pair's_order": {"agree": 0, "disagree": 0, "too_close_to_tell": 1}, "mean_difference": 0.015, "mean_absolute_difference_as_percent_of_the_mean_size": 2.0, "mean_absolute_difference_in_changes_between_members_as_percent_of_their_mean_size": 75.0}}}, {"quantity": "the reaction energy, in eV", "methods_and_checks": ["Plane-wave PAW DFT on slabs in VASP 6.6.1, with no zero-point terms. A learned potential proposed the structures, r²SCAN+rVV10 converged them, and any other method is a single point on those. This sort of step missed our check against measurements. Against 4 measured apparent activation energies, of silanes with silica's OH and of water with Al–CH₃, with zero-point terms added, r²SCAN+rVV10 was off by 0.27 eV on average (31% of their mean size), and too low in 2. On the same structures the error was 0.26 eV (30%) in HSE06-D3(BJ), 0.28 eV (33%) in rev-vdW-DF2, 0.48 eV (56%) in RPBE. Of 5 differences over 0.3 eV between those cases, r²SCAN+rVV10 had the right sign in 3, and was off by 0.45 eV (55%) on average. One reference was measured in supercritical CO₂, and one is our slope through two measured rates. No barrier of a metal precursor, or on a nitride, was checked. As a rough test of energies, one molecule's ligand exchanges in r²SCAN+rVV10 released this share of a whole cycle's measured heat, which includes the film's condensation: 72% for Al₂O₃. These checks, and any counts of repeated searches, are from calculations in our DFT code, another code. On our DFT code's structures for 81 cases, VASP's barriers and energies differed from that code's by a mean 0.016 eV in r²SCAN+rVV10 (1.4% of their mean size), by 0.009 eV or less in HSE06-D3(BJ) and RPBE (under 1%), and by 0.031 eV in rev-vdW-DF2 (3%). In the 38 quickest of 64 cases that were repeated whole, r²SCAN+rVV10's values differed by a median 0.013 eV (1%). But three of those searches ended with another path or site, and had values up to fourfold, or 1.5 eV, apart. RPBE has no dispersion term, so can put a state that dispersion binds, as it does a large adsorbed molecule, far too high. The methods' agreement is therefore also counted without it. A value “on a cluster” is a hybrid's on the slab, corrected to the named method on a cluster that is cut from it, and so isn't independent of that hybrid's."], "members": [{"member": "H₂O", "note": "Its own record lists a doubt.", "r²SCAN+rVV10": 0.04, "HSE06-D3(BJ)": 0.04, "rev-vdW-DF2": 0.06, "RPBE": -0.08}, {"member": "NH₃", "note": "Its own record lists a doubt.", "r²SCAN+rVV10": 0.19, "HSE06-D3(BJ)": 0.13, "rev-vdW-DF2": 0.17, "RPBE": 0.02}], "agreement": {"margin": 0.03, "all methods but RPBE": {"on_each_member's_sign": {"agree": 2, "disagree": 0}, "on_each_pair's_order": {"agree": 1, "disagree": 0}}, "all methods": {"on_each_member's_sign": {"agree": 0, "disagree": 1, "too_close_to_tell": 1}, "on_each_pair's_order": {"agree": 1, "disagree": 0}}, "HSE06-D3(BJ) against r²SCAN+rVV10": {"on_each_member's_sign": {"agree": 2, "disagree": 0}, "on_each_pair's_order": {"agree": 1, "disagree": 0}, "mean_difference": -0.03, "mean_absolute_difference_as_percent_of_the_mean_size": 26.1, "mean_absolute_difference_in_changes_between_members_as_percent_of_their_mean_size": 40.0}, "rev-vdW-DF2 against r²SCAN+rVV10": {"on_each_member's_sign": {"agree": 2, "disagree": 0}, "on_each_pair's_order": {"agree": 1, "disagree": 0}, "mean_difference": 0.0, "mean_absolute_difference_as_percent_of_the_mean_size": 17.4, "mean_absolute_difference_in_changes_between_members_as_percent_of_their_mean_size": 26.7}, "RPBE against r²SCAN+rVV10": {"on_each_member's_sign": {"agree": 0, "disagree": 1, "too_close_to_tell": 1}, "on_each_pair's_order": {"agree": 1, "disagree": 0}, "mean_difference": -0.145, "mean_absolute_difference_as_percent_of_the_mean_size": 126.1, "mean_absolute_difference_in_changes_between_members_as_percent_of_their_mean_size": 33.3}}}]}